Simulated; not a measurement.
{"formula": "TaNb3Se8", "space_group": "Pm", "property": "relaxed structure and formation energy", "method": {"name": "r²SCAN+rVV10", "program": "dft", "known_error": "On layered crystals in our tests, it missed measured formation enthalpies by 0.08 eV per atom and volumes by 1.9% on average. Its competing phases and elements may have used any of our builds. Put on one zero, their energies agreed within 0.13 meV per atom in nine of ten, but about one magnetic run in fifty ended in another state."}, "notes": ["A learned potential took the relaxation's first steps, and DFT finished it. No distortion of lower symmetry was looked for, except any that an order of spins or orbitals brings, so the crystal may be unstable against one.", "The values with spin–orbit coupling rest on a further run, with no atom moved and the spins started along c. All the others leave it out.", "The hull is built from a list of measured and predicted phases of these elements, in the same method. Most of those were relaxed by a learned potential and then loosely by DFT, which in a few left the potential's cell as it was.", "In our tests the cohesive energies of 22 transition metals missed by 0.4 eV per atom on average, and a compound carries its elements' errors in proportion.", "A label such as Nb1 counts that element's sites, in the structure's order.", "The formation energy is relative to bcc Ta, bcc Nb and trigonal Se.", "Its gap is called direct or indirect in the zone of the magnetic cell, which is twice as large as the crystal's primitive cell and folds its bands.", "Its band edges weren't searched for again with spin–orbit coupling, so its gap with that may be too wide. Its two gaps alone don't show whether spin–orbit coupling has inverted the bands.", "r²SCAN+rVV10 can choose the wrong magnetic order, or give one to a crystal that really has none."], "caution": "Some of these results are doubtful; see the notes after them.", "values": {"formation_energy_eV_per_atom": -0.993, "energy_above_hull_meV_per_atom": 0, "cohesive_energy_eV_per_atom": 5.18, "band_gap_eV": 0.25, "gap_is_direct": false, "least_direct_gap_eV": 0.32, "density_g_per_cm3": 6.74, "volume_Å3_per_atom": 22.42, "magnetic_order": "antiferromagnetic", "kind_of_order_is_decided_in_this_method": true, "net_moment_μB_per_formula_unit": 0.0, "formation_energy_with_spin_orbit_eV_per_atom": -0.993, "band_gap_with_spin_orbit_eV": 0.15, "dimensions_of_bonding": 2, "is_polar": true, "nearest_neighbours_Å": {"Ta–Se": 2.59, "Nb–Se": 2.6}, "neighbours": {"Ta": "6 Se (2 at 2.59 and 4 at 2.60 Å), 4 Nb (2 at 3.44 and 2 at 3.49 Å) and 2 Ta at 3.47 Å [TaSe₆ trigonal prism]", "Nb1 and Nb3": "6 Se at 2.60 to 2.61 Å and 6 Nb at 3.45 to 3.48 Å [NbSe₆ trigonal prism]", "Nb2": "6 Se at 2.61 Å, 4 Ta (2 at 3.44 and 2 at 3.49 Å) and 2 Nb at 3.47 Å [NbSe₆ trigonal prism]", "Se1 and Se2": "1 Ta at 2.59 Å and 2 Nb at 2.61 Å", "Se3, Se4, Se5 and Se6": "3 Nb at 2.60 to 2.61 Å", "Se7 and Se8": "2 Ta at 2.60 Å and 1 Nb at 2.61 Å"}, "lowest_mixture_of_other_formulas": [{"formula": "NbSe2", "space_group": "P6_3/mmc", "share_of_atoms": 0.5, "formation_energy_eV_per_atom": -1.009, "structure_is_from": "the Materials Project"}, {"formula": "TaNbSe4", "space_group": "P-6m2", "share_of_atoms": 0.5, "formation_energy_eV_per_atom": -0.973, "structure_is_by_analogy": true}], "energy_above_that_mixture_meV_per_atom": -2}, "structure": {"cell": {"a": 5.997, "b": 3.466, "c": 13.096, "beta": 98.81}, "sites": [["Ta", "1a", 0, 0, 0], ["Nb", "1a", 0.4962, 0, 0.4999], ["Nb", "1b", 0.495, 0.5, 0.9999], ["Nb", "1b", 0.9989, 0.5, 0.5], ["Se", "1a", 0.2846, 0, 0.87], ["Se", "1a", 0.3716, 0, 0.1295], ["Se", "1a", 0.7874, 0, 0.3712], ["Se", "1a", 0.8732, 0, 0.6282], ["Se", "1b", 0.2865, 0.5, 0.3701], ["Se", "1b", 0.3734, 0.5, 0.6294], ["Se", "1b", 0.7891, 0.5, 0.8719], ["Se", "1b", 0.8744, 0.5, 0.1276]], "relaxed_in": "r²SCAN+rVV10", "before_relaxation": {"source": "a guess, made by putting other elements into another crystal's structure, and relaxing or resizing it with learned potentials", "space_group": "Pm", "cell": {"a": 6.049, "b": 3.49, "c": 13.389, "beta": 98.83}, "sites": [["Ta", "1a", 0, 0, 0], ["Nb", "1a", 0.4929, 0, 0.5001], ["Nb", "1b", 0.4878, 0.5, 0.9999], ["Nb", "1b", 0.9916, 0.5, 0.4999], ["Se", "1a", 0.2839, 0, 0.8736], ["Se", "1a", 0.3698, 0, 0.1262], ["Se", "1a", 0.7829, 0, 0.3745], ["Se", "1a", 0.8685, 0, 0.6256], ["Se", "1b", 0.2831, 0.5, 0.3749], ["Se", "1b", 0.368, 0.5, 0.6253], ["Se", "1b", 0.7851, 0.5, 0.8763], ["Se", "1b", 0.8692, 0.5, 0.1238]]}}, "notes_on_the_results": {"notes": ["Through its 6 Se, Ta shares edges with 2 Ta and 4 Nb. Through their 6 Se, Nb1 and Nb3 each share edges with 6 Nb. Through its 6 Se, Nb2 shares edges with 4 Ta and 2 Nb.", "The strongest bonds, judged by their lengths, form layers, and the shortest contact between those is Se–Se at 3.70 Å.", "Learned potentials relaxed some other structures of this formula and put them higher, and DFT didn't calculate them. The nearest is in space group C2/m, and is estimated to lie about 65 meV per atom higher.", "The relaxed crystal is itself among the listed phases, one built by analogy with a form of Nb₃MoSe₈.", "Calculated moments can open a gap as narrow as this crystal's in one that is really a metal, as r²SCAN's do in TaSe₂, though a real gap may also be wider."]}, "run_times": {"relaxation_and_ground_state": ["The learned potential PET-MAD, first guess at the structure, which DFT may not use (12 atoms): 12 s on 4 vCPUs (AMD EPYC).", "r²SCAN+rVV10 single point (12 atoms, 40 k-points, spin-polarised): 26 s on 4 vCPUs (AMD EPYC).", "r²SCAN+rVV10 single point, 38 runs (light settings): from 11 s (12 atoms, 120 k-points) to 88 s (24 atoms, 72 k-points, spin-polarised) on 16 vCPUs, summing to 18 min.", "r²SCAN+rVV10 relaxation, 5 runs (spin-polarised): from 53 s (12 atoms, 140 k-points, 7 steps) to 84 s (24 atoms, 160 k-points, 2 steps) on 16 vCPUs (AMD EPYC), summing to 5.8 min.", "r²SCAN+rVV10 single point, 2 runs (12 atoms, 120 k-points, spin-polarised, light settings): 50 to 54 s each on 16 vCPUs (AMD EPYC).", "r²SCAN+rVV10 single point with band energies, 4 runs (24 atoms, spin-polarised): from 26 s (24 k-points, bands at 13 k-points) to 2.5 min (160 k-points, bands at 96 k-points) on 16 vCPUs (AMD EPYC), summing to 6.4 min.", "r²SCAN+rVV10+SOC single point with band energies (24 atoms, 24 k-points, bands at 13 k-points): 1.7 min on 16 vCPUs (AMD EPYC).", "Together these used 9.1 vCPU-hours."]}}